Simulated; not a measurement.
{"formula": "SrCaCd2O4", "space_group": "Cmmm", "property": "relaxed structure and formation energy", "method": {"name": "r²SCAN", "program": "dft", "known_error": "On oxides and halides in our tests, it missed measured formation enthalpies by 0.07 eV per atom and volumes by 1% on average. Its competing phases and elements may have used any of our builds. Put on one zero, their energies agreed within 0.13 meV per atom in nine of ten, but about one magnetic run in fifty ended in another state."}, "notes": ["A learned potential took the relaxation's first steps, and DFT finished it. No distortion of lower symmetry was looked for, except any that an order of spins or orbitals brings, so the crystal may be unstable against one.", "The hull is built from a list of measured and predicted phases of these elements, in the same method. Most of those were relaxed by a learned potential and then loosely by DFT, which in a few left the potential's cell as it was.", "A label such as O1 counts that element's sites, in the structure's order.", "The formation energy is relative to fcc Sr (ferromagnetic in r²SCAN, unlike the real metal; the moments lower that metal by about 8 meV per Sr atom), fcc Ca, hcp Cd and O₂ molecules.", "Our list of phases has no other structure of this formula, so none was compared.", "The gap of an oxide of Zn, Cd, In or tetravalent Sn in r²SCAN is often half the real one."], "values": {"formation_energy_eV_per_atom": -2.16, "energy_above_hull_meV_per_atom": 29, "cohesive_energy_eV_per_atom": 4.33, "band_gap_eV": 0.79, "gap_is_direct": true, "least_direct_gap_eV": 0.79, "density_g_per_cm3": 6.11, "volume_Å3_per_atom": 14.15, "magnetic_order": "none", "dimensions_of_bonding": 3, "is_polar": false, "nearest_neighbours_Å": {"Ca–O": 2.35, "Cd–O": 2.41, "Sr–O": 2.47}, "neighbours": {"Sr": "6 O (2 at 2.47 and 4 at 2.48 Å) [SrO₆ octahedron]", "Ca": "6 O (2 at 2.35 and 4 at 2.37 Å) [CaO₆ octahedron]", "Cd": "6 O (2 at 2.41 and 4 at 2.42 Å) [CdO₆ octahedron]", "O1": "2 Ca at 2.37 Å, 2 Cd at 2.41 Å and 2 Sr at 2.48 Å", "O2": "1 Ca at 2.35 Å, 4 Cd at 2.42 Å and 1 Sr at 2.47 Å"}, "shortest_distances_of_other_pairs_Å": {"Sr–Cd": 3.42, "Ca–Cd": 3.42, "Sr–Sr": 3.42, "Ca–Ca": 3.42, "Cd–Cd": 3.42, "Sr–Ca": 3.43}, "lowest_mixture_of_other_formulas": [{"formula": "Ca2Cd3O5", "space_group": "C2/m", "share_of_atoms": 0.625, "formation_energy_eV_per_atom": -2.057, "structure_is_from": "OQMD"}, {"formula": "SrCdO2", "space_group": "Pnma", "share_of_atoms": 0.25, "formation_energy_eV_per_atom": -2.124, "structure_is_by_analogy": true}, {"formula": "SrO", "space_group": "Fm-3m", "share_of_atoms": 0.125, "formation_energy_eV_per_atom": -2.976, "structure_is_from": "the Materials Project"}], "energy_above_that_mixture_meV_per_atom": 29}, "structure": {"cell": {"a": 6.861, "b": 9.642, "c": 3.423}, "sites": [["Sr", "2a", 0, 0, 0], ["Ca", "2b", 0.5, 0, 0], ["Cd", "4f", 0.25, 0.25, 0.5], ["O", "4h", 0.2617, 0, 0.5], ["O", "4i", 0, 0.2559, 0]], "relaxed_in": "r²SCAN", "before_relaxation": {"source": "a calculated one, made by putting other elements into a structure from the Materials Project or the Crystallography Open Database and relaxing it with the learned potential PET-OMat", "space_group": "Cmmm", "cell": {"a": 6.928, "b": 9.775, "c": 3.48}, "sites": [["Sr", "2a", 0, 0, 0], ["Ca", "2b", 0.5, 0, 0], ["Cd", "4f", 0.25, 0.25, 0.5], ["O", "4h", 0.2619, 0, 0.5], ["O", "4i", 0, 0.2562, 0]]}}, "notes_on_the_results": {"notes": ["Through its 6 O, Sr shares edges with 2 Sr, 2 Ca and 8 Cd, and corners with 6 Ca. Through its 6 O, Ca shares edges with 2 Sr, 2 Ca and 8 Cd, and corners with 6 Sr. Through its 6 O, Cd shares edges with 4 Sr, 4 Ca and 4 Cd, and corners with 6 Cd (Cd–O–Cd 176 to 177°).", "No moments survive from a start with parallel spins.", "The band gap is direct, at Γ."]}, "run_times": {"relaxation_and_ground_state": ["r²SCAN single point, 3 runs (8 atoms): from 7 s (336 k-points) to 16 s (384 k-points) on 4 vCPUs (Intel Xeon 6975P-C), summing to 31 s.", "r²SCAN relaxation (8 atoms, 144 k-points, 4 steps): 7 s on 4 vCPUs (Intel Xeon 6975P-C).", "r²SCAN single point with band energies, 2 runs (8 atoms, 224 k-points): 7 s (bands at 8 k-points) and 11 s (bands at 188 k-points) on 4 vCPUs (AMD EPYC).", "Together these used 3.7 vCPU-minutes."]}}